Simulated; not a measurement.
{"material": "amorphous Ti₄₀Ta₃₅Y₂₅ oxide", "family": "amorphous high-κ oxides", "design": {"base": "Ta", "second": "Ti", "second_percent": 40, "third": "Y", "third_percent": 25, "fourth": null, "fourth_percent": 0, "nitrogen": 0}, "nominal_atomic_percent": {"O": 67.21, "Ta": 11.48, "Ti": 13.11, "Y": 8.2}, "method": "One cell of this glass, which learned potentials quenched from the melt and DFT then relaxed. One cell's values scatter about the glass's. Springs kept the hot anions from pairing. So fast a quench leaves more disorder than a real glass has, and the composition may really crystallise or unmix. VASP then calculated the cells in r²SCAN+rVV10 at one k-point, without spin. A cell counts as relaxed if no force is over 0.15 eV/Å. A learned potential proposes how the ions follow a strain or a field, and directions in which it slides are pinned. That can leave one cell's modulus a fifth too high. The moduli are Voigt's averages, an upper bound. Neighbours are counted within 1.32 times the cation's usual distance to its three nearest anions, and their means are over the cations. The mean bond length averages each kind of bond's median. The formation energy is from the elements' crystals and molecules, whose runs had their own cutoff and k-meshes, with no correction. The electrons' responses are plain r²SCAN's. The spectrum is of independent electrons on a finer mesh, with the empty bands raised by HSE06's shift. Tauc's line is fitted where α is 30,000 to 200,000 per cm, and no gap is given where it ends well below the cells' lowest transitions. The index is at 633 nm, from ε∞ in a finite field, with that spectrum's dispersion.", "check_against_measurements": {"summary": "Against measurements on dense films and bulk glasses of oxides and oxynitrides, this method's mean error, and its root-mean-square error in a change, were: density 1% low and 5% (45 cases); Young's modulus 18% low and 21% (29 cases); index 1% high and 3% (34 cases); dielectric constant κ 3% low and 37% (76 cases); Tauc gap 13% low and 23% (31 cases, and 1 with no value). Over amorphous materials of all sorts, they were 1% high and 2% for 50 bond lengths, and 1% high and 13% for 53 coordination numbers. No formation energy or thermal conductivity was compared.", "properties": {"density": {"bar": "met", "least_change_taken_as_resolved": "12%"}, "Young's modulus": {"bar": "missed, with an error in a change of 21% (23% among films), against a bar of 11% and 64% for predicting no change", "least_change_taken_as_resolved": "26%"}, "refractive index": {"bar": "missed, with an error in a change of 4.1% among films, against a bar of 3.5% and 19% for predicting no change", "least_change_taken_as_resolved": "7%"}, "dielectric constant κ": {"bar": "missed, with an error in a change of 37% (45% among films), against a bar of 15% and 90% for predicting no change", "least_change_taken_as_resolved": "57%"}, "Tauc gap": {"bar": "missed, with an error in a change of 23%, against a bar of 9% and 39% for predicting no change", "least_change_taken_as_resolved": "26%"}, "mean bond length": {"bar": "missed, with an error in a change of 2.7% among films, against a bar of 2% and 22% for predicting no change", "least_change_taken_as_resolved": "4%"}, "mean coordination number": {"bar": "missed, with an error in a change of 13% (15% among films), against a bar of 10% and 69% for predicting no change", "least_change_taken_as_resolved": "17%"}}}, "atoms_in_the_cell": {"O": 68, "Ta": 12, "Ti": 13, "Y": 8}, "density_g_per_cm3": 5.896, "youngs_modulus_gpa": 111.015, "mean_coordination": 5.879, "mean_bond_length_angstrom": 2.054, "formation_energy_ev_per_atom": -3.348, "bulk_modulus_gpa": 89.772, "shear_modulus_gpa": 42.9, "failures": [], "structure_from_the_learned_potential": {"cubic_cell_side_angstrom": 10.9, "positions_angstrom": {"O": [[6.066, 10.848, 10.022], [9.178, 4.606, 0.407], [0.904, 4.308, 2.108], [0.186, 10.307, 10.661], [9.068, 3.942, 2.788], [1.921, 4.594, 6.686], [6.826, 10.161, 7.465], [8.414, 10.285, 0.317], [6.633, 4.593, 1.905], [7.195, 5.27, 6.175], [3.188, 2.312, 7.69], [8.777, 2.265, 6.014], [2.129, 3.539, 4.397], [1.598, 1.337, 9.379], [7.098, 5.923, 9.086], [9.652, 4.571, 5.238], [5.318, 3.461, 10.269], [1.969, 1.62, 2.136], [8.468, 1.093, 2.895], [4.368, 3.185, 3.294], [4.39, 5.729, 2.699], [6.083, 2.033, 7.591], [10.258, 7.194, 4.692], [10.094, 6.554, 1.997], [10.735, 2.751, 7.446], [4.159, 7.194, 6.342], [6.722, 9.641, 2.507], [0.931, 4.212, 10.084], [1.708, 7.078, 5.971], [8.59, 7.991, 6.569], [2.21, 9.595, 6.752], [3.329, 3.842, 0.961], [8.282, 3.622, 8.506], [4.524, 0.138, 3.197], [1.633, 1.324, 6.061], [10.191, 6.589, 10.133], [8.97, 0.33, 8.705], [6.881, 2.95, 4.271], [9.589, 5.769, 7.383], [2.465, 9.839, 9.395], [3.903, 1.033, 10.65], [9.646, 9.268, 2.813], [1.704, 6.516, 0.423], [3.874, 9.335, 0.641], [7.81, 6.158, 3.774], [2.12, 7.079, 8.624], [4.49, 9.815, 5.608], [0.319, 0.009, 7.658], [1.646, 6.732, 3.205], [7.858, 8.344, 9.412], [7.477, 6.946, 0.853], [1.303, 9.117, 4.377], [4.899, 6.34, 0.213], [5.928, 1.753, 1.803], [4.421, 1.68, 5.461], [4.515, 4.319, 6.003], [3.96, 4.964, 8.557], [10.234, 2.095, 10.489], [4.22, 10.869, 7.993], [1.353, 8.855, 1.597], [6.603, 0.242, 5.016], [7.574, 2.001, 10.63], [9.52, 10.46, 5.7], [10.388, 8.367, 8.405], [10.616, 1.884, 4.378], [6.749, 8.512, 4.858], [4.016, 8.363, 3.634], [5.179, 8.267, 9.303]], "Ta": [[0.307, 8.122, 3.052], [2.958, 6.087, 7.383], [2.311, 0.493, 7.746], [5.703, 1.741, 0.012], [7.736, 9.629, 5.944], [0.327, 5.255, 0.548], [8.329, 5.684, 1.966], [4.352, 9.826, 9.781], [3.093, 8.545, 5.408], [5.398, 1.718, 3.747], [10.552, 1.262, 6.161], [8.824, 2.583, 3.961]], "Ti": [[9.372, 3.845, 7.046], [6.448, 7.099, 10.185], [7.796, 10.194, 9.536], [2.41, 3.237, 2.532], [8.849, 3.14, 10.227], [4.944, 4.827, 1.203], [5.501, 0.667, 6.733], [3.092, 3.164, 5.973], [10.669, 0.633, 9.487], [8.625, 6.244, 5.537], [9.183, 7.064, 8.718], [5.428, 9.564, 3.874], [8.328, 10.296, 2.114]], "Y": [[0.924, 8.201, 10.059], [6.005, 4.241, 7.917], [5.818, 4.984, 4.267], [2.87, 3.284, 9.706], [0.852, 5.35, 4.716], [0.076, 8.683, 6.343], [3.272, 7.402, 1.746], [2.12, 10.88, 0.801]]}}, "structure_relaxed_by_dft": {"cubic_cell_side_angstrom": 10.896, "positions_angstrom": {"O": [[6.077, 10.844, 10.016], [9.179, 4.624, 0.404], [0.908, 4.311, 2.092], [0.177, 10.321, 10.654], [9.077, 3.951, 2.774], [1.925, 4.579, 6.675], [6.828, 10.149, 7.459], [8.41, 10.249, 0.309], [6.637, 4.604, 1.901], [7.186, 5.268, 6.178], [3.193, 2.308, 7.693], [8.776, 2.257, 6.013], [2.122, 3.536, 4.39], [1.595, 1.342, 9.386], [7.058, 5.899, 9.102], [9.633, 4.551, 5.233], [5.333, 3.465, 10.238], [1.962, 1.636, 2.122], [8.454, 1.094, 2.877], [4.365, 3.18, 3.318], [4.382, 5.714, 2.703], [6.083, 2.016, 7.625], [10.253, 7.174, 4.693], [10.104, 6.561, 1.996], [10.724, 2.751, 7.453], [4.155, 7.2, 6.356], [6.705, 9.666, 2.49], [0.95, 4.21, 10.06], [1.712, 7.068, 5.974], [8.591, 7.985, 6.555], [2.207, 9.602, 6.748], [3.356, 3.823, 0.964], [8.27, 3.613, 8.51], [4.512, 0.134, 3.205], [1.637, 1.336, 6.066], [10.199, 6.589, 10.123], [8.964, 0.329, 8.706], [6.89, 2.949, 4.267], [9.59, 5.765, 7.374], [2.454, 9.849, 9.376], [3.909, 1.017, 10.637], [9.612, 9.251, 2.844], [1.71, 6.524, 0.425], [3.848, 9.33, 0.646], [7.817, 6.155, 3.776], [2.116, 7.08, 8.625], [4.501, 9.812, 5.605], [0.314, 0.023, 7.656], [1.65, 6.723, 3.215], [7.871, 8.318, 9.39], [7.486, 6.961, 0.853], [1.297, 9.099, 4.378], [4.891, 6.358, 0.223], [5.899, 1.766, 1.8], [4.443, 1.674, 5.474], [4.51, 4.317, 6.003], [3.95, 4.957, 8.559], [10.233, 2.121, 10.492], [4.221, 10.868, 7.995], [1.327, 8.854, 1.592], [6.609, 0.24, 5.008], [7.593, 1.984, 10.66], [9.51, 10.458, 5.71], [10.402, 8.38, 8.396], [10.612, 1.877, 4.362], [6.741, 8.5, 4.833], [4.007, 8.355, 3.641], [5.192, 8.286, 9.31]], "Ta": [[0.291, 8.097, 3.041], [2.953, 6.082, 7.382], [2.31, 0.494, 7.753], [5.71, 1.744, 10.896], [7.731, 9.624, 5.925], [0.333, 5.259, 0.522], [8.331, 5.684, 1.961], [4.343, 9.844, 9.787], [3.083, 8.543, 5.408], [5.405, 1.706, 3.745], [10.549, 1.265, 6.157], [8.827, 2.587, 3.948]], "Ti": [[9.358, 3.84, 7.05], [6.445, 7.104, 10.184], [7.789, 10.173, 9.518], [2.41, 3.249, 2.53], [8.834, 3.15, 10.231], [4.946, 4.838, 1.201], [5.508, 0.651, 6.745], [3.09, 3.149, 5.966], [10.656, 0.66, 9.486], [8.617, 6.242, 5.528], [9.204, 7.077, 8.703], [5.421, 9.552, 3.88], [8.321, 10.287, 2.109]], "Y": [[0.933, 8.216, 10.059], [5.996, 4.235, 7.919], [5.819, 4.967, 4.265], [2.882, 3.27, 9.706], [0.846, 5.335, 4.716], [0.076, 8.678, 6.329], [3.27, 7.4, 1.751], [2.102, 10.879, 0.816]]}}, "run_times": ["melt and quench on the learned potential PET-MAD-S 1.6 (with VASP's single points, to correct its pressure), 6 runs (100 to 104 atoms): 6,214 to 6,959 s each on 4 vCPUs (AMD EPYC).", "r²SCAN+rVV10 relaxation in VASP, 6 runs (100 to 104 atoms): 341 to 679 s each on 16 vCPUs (AMD EPYC, Intel Xeon).", "r²SCAN response to a field in VASP, 4 runs (100 to 104 atoms): 1,177 to 3,114 s each on 16 vCPUs (AMD EPYC, Intel Xeon).", "r²SCAN+rVV10 force constants in VASP, 4 runs (100 to 104 atoms): 576 to 1,281 s each on 16 vCPUs (AMD EPYC, Intel Xeon).", "r²SCAN+rVV10 elastic constants in VASP, 6 runs (100 to 104 atoms): 1,162 to 1,955 s each on 16 vCPUs (AMD EPYC, Intel Xeon).", "HSE06 levels in VASP, 4 runs (100 to 104 atoms): 200 to 442 s each on 16 vCPUs (AMD EPYC, Intel Xeon).", "r²SCAN optical spectrum in VASP, 4 runs (100 to 104 atoms): 668 to 1,300 s each on 16 vCPUs (AMD EPYC, Intel Xeon).", "r²SCAN response to a field in VASP (again, by damped steps, as the Born charges had missed their sum rule) (101 atoms): 3,032 s on 16 vCPUs (AMD EPYC)."]}